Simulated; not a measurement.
{"formula": "Hf2Cu", "space_group": "I4/mmm", "property": "relaxed structure and ground state", "method": {"name": "r²SCAN0", "program": "dft", "in_general": "The crystal is relaxed with density functional theory in a plane-wave PAW code, using r²SCAN0, a hybrid of r²SCAN with a quarter of exact exchange, with spin. DFT starts from a learned potential's guess (PET-MAD or PET-OMat) where that lies near the starting structure, and from the starting structure too where the guess goes far. A few collinear magnetic orders are tried wherever a moment survives, and the relaxation keeps the starting symmetry unless such an order lowers it. All this is at 0 K, for perfectly ordered crystals, without zero-point energy, spin–orbit coupling, a Hubbard U or long-range dispersion forces. Here r²SCAN relaxes each crystal first and searches its magnetic orders. r²SCAN0 then relaxes it again on a coarser k-mesh, and its energy is corrected to the usual mesh by the change that r²SCAN shows between the two. In HSE06, where we tested it, that leaves an error of about 2 meV per atom in an insulator, and up to 20 in a metal. Where both functionals give a crystal no moments and a gap of over 0.15 eV, and r²SCAN shows that the coarser mesh displaces its structure, that is corrected in the same way."}, "notes": ["r²SCAN0 began from r²SCAN's result, and ran on a coarser k-mesh. Its energy is corrected to the usual mesh by the change that r²SCAN shows between the two, which in a metal leaves it uncertain by 5 to 20 meV per atom."], "values": {"volume_Å3_per_atom": 18.81, "density_g_per_cm3": 12.37, "formation_energy_eV_per_atom": -0.14, "band_gap_eV": 0.0, "magnetic_order": "none"}, "structure": {"cell": {"a": 3.165, "c": 11.271}, "sites": [["Hf", "4e", 0, 0, 0.3424], ["Cu", "2a", 0, 0, 0]], "relaxed_in": "r²SCAN0", "starting_structure": "a measured one from the Crystallography Open Database", "before_relaxation": {"space_group": "I4/mmm", "cell": {"a": 3.17, "c": 11.133}, "sites": [["Hf", "4e", 0, 0, 0.34], ["Cu", "2a", 0, 0, 0]]}}, "measured": ["Measured at an unlisted temperature: a = 3.170 Å and c = 11.133 Å (Transactions of the Metallurgical Society of AIME 224, 195, 1962; COD 1524980). The relaxed volume is 0.9% larger. In the measured cell, the relaxed fractional coordinates put every atom within 0.03 Å of its measured place."], "notes_on_the_results": {"notes": ["Relaxed Hf₂Cu: space group I4/mmm, 3 atoms in the primitive cell, 18.81 Å³ per atom, 12.37 g/cm³", "Neighbours: Hf has 4 Cu at 2.86 Å and 9 Hf (4 at 3.06, 4 at 3.16 and 1 at 3.55 Å). Cu has 8 Hf at 2.86 Å and 4 Cu at 3.16 Å [distorted cuboctahedron].", "Formation energy: −0.140 eV per atom, from hcp Hf (space group P6_3/mmc) and fcc Cu (space group Fm-3m).", "Magnetism: no moments. No lower state with moments came from a search in r²SCAN.", "r²SCAN had relaxed the crystal to 18.53 Å³ per atom.", "Band gap (r²SCAN0): none, so it is a metal."]}, "run_times": {"this_calculation": ["r²SCAN single point, 6 runs (3 atoms): from 3 s (576 k-points, light settings) to 16 s (3,888 k-points) on 4 vCPUs, summing to 54 s.", "r²SCAN relaxation (3 atoms, 800 k-points, 6 steps): 18 s on 4 vCPUs (AMD EPYC).", "r²SCAN relaxation (3 atoms, 3,888 k-points, 5 steps): 20 s on 16 vCPUs (AMD EPYC).", "r²SCAN0 relaxation (3 atoms, 512 k-points, 5 steps): 5.9 h on 16 vCPUs (Intel Xeon).", "Together these used 94 vCPU-hours."]}}